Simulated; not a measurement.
{"material": "Pm-3m TbZn(111) on Pm-3m ScAl₃(111)", "family": "joints between two conductors", "design": {"substrate": "ScAl3", "film": "TbZn", "fit": 1}, "method": "One abrupt interface between two stoichiometric slabs in vacuum, at 0 K, with the film strained to the substrate. Indices are on the axes of each space group's standard setting. Each crystal was relaxed beforehand in r²SCAN+rVV10 in VASP. The learned potential PET-MAD ranked its faces and endings, and with D3 chose the arrangement, and but for magnetic metals and some other magnets set the film's thinning and inner displacements and each slab's far face, which DFT holds as they are. r²SCAN+rVV10 in our DFT code (PAW, 480 eV, dipole correction) relaxed up to 6 Å on each side of the interface, and the same atoms of each slab alone, for up to three pairs of endings. The values are those of the pair with the highest work of separation less the cost of its two cuts, which is the potential's less what the bare slabs gain in DFT.", "check_against_measurements": {"summary": "The works were compared with published values for 30 pairs. The 6 pairs of solid elements, whose values rest on estimated surface energies, were 0.27 J/m² off (root mean square), but the 24 of a metal on a carbide, nitride or boride, mostly measured as liquid drops and then raised by 28% (the median by which the solid metals' calculated surface energies exceed their liquids' measured surface tensions), were 1.3 J/m² too high on average, and their differences hardly beat predicting none (1.15 against 1.26 J/m²). The work functions of 41 faces, nearly all of elements, were 0.31 eV off, and 0.11 eV too low on average. Works between other compounds, and the distance, are unchecked. About a fifth of the library was added after this comparison: most of its magnets, ordered alloys and semimetals, every crystal of over 24 atoms, and those with Pr, Nd or a noble gas.", "properties": {"work of separation": {"bar": "missed, with an error in a change of 1.18 J/m², against a bar of 0.45 and 1.44 for predicting no change", "least_change_taken_as_resolved": "1.45 J/m²"}, "contact potential": {"bar": "missed, with an error in a change of 0.41 eV, against a bar of 0.30 and 0.82 for predicting no change", "least_change_taken_as_resolved": "0.45 eV"}}}, "known_limit": "Where our DFT code holds a lanthanide's 4f shell in the core, it uses pslibrary's PAW files with an added f projector. That projector was set by agreement with VASP, so a repeat in VASP isn't wholly independent.", "warnings": ["The 4f electrons of Tb are held in the core, as for a trivalent atom, by pslibrary's PAW files with an added f projector that was set by agreement with VASP.", "Nothing tests how far the two crystals would react in time, or whether this interface could be grown. Other faces, endings or oxygen contents can give very different values."], "substrate": {"formula": "ScAl3", "space_group": "Pm-3m", "lattice_lengths_A": [4.079, 4.079, 4.079], "face": "(111)", "cells_in_the_ending": 1, "outer_planes_before_relaxing": "ScAl₃, ScAl₃ at 2.4 Å", "on_the_relaxed_bare_face": "each element's outermost atom lies at a depth of 0.0 Å for Al and 0.2 Å for Sc", "bare_work_function_eV": 4.38}, "film": {"formula": "TbZn", "space_group": "Pm-3m", "lattice_lengths_A": [3.546, 3.546, 3.546], "face": "(111)", "cells_in_the_ending": 1, "outer_planes_before_relaxing": "Zn, Tb at 1.0 Å, Zn at 2.0 Å", "on_the_relaxed_bare_face": "each element's outermost atom lies at a depth of 0.0 Å for Zn and 0.7 Å for Tb", "note": "The lattice lengths are the unstrained crystal's, and the bare levels the strained film's.", "bare_work_function_eV": 3.87}, "fit": "4 cells of TbZn(111) on 3 of ScAl₃(111), with [1-10] along [1-21], in 86.5 Å² and 108 atoms; the film is strained by −0.4% and −0.4% in the plane and +0.4% along its normal", "values": {"work_of_separation_J_per_m2": 2.36, "shortest_distance_across_A": 2.61, "contact_potential_eV": -0.51}, "standard_errors": {}, "definitions": {"work_of_separation_J_per_m2": "The energy to part the interface into two relaxed slabs, with the film still strained.", "shortest_distance_across_A": "The shortest distance between an atom of the substrate and one of the film.", "contact_potential_eV": "The film's work function less the substrate's, on the bare faces that join."}, "search": ["the learned potential PET-MAD, with D3's dispersion, relaxed 32 placings of 2 pairs of endings, and has a work of separation of 2.35 J/m² for this one", "ScAl₃ ends, before relaxing and in one cell of its face, in ScAl₃, ScAl₃ at 2.4 Å", "TbZn ends, before relaxing and in one cell of its face, in Zn, Tb at 1.0 Å, Zn at 2.0 Å", "the potential has no spin, and was given Y in place of Tb"], "other_endings": ["in the same DFT with TbZn ending in Tb, Zn at 1.0 Å, Tb at 2.0 Å, which ranks 0.41 J/m² behind: contact potential −1.81 eV and work of separation 1.95 J/m², with a bare work function of 2.57 eV for TbZn and Tb–Sc nearest across (its joined cell's furthest atom, of Al, moved 0.96 Å)"], "bonding": "shortest distance across 2.61 Å (Zn–Al, the film's atom first); contacts within 1.17 times their covalent radii and 0.7 Å of both atoms' shortest: Zn–Al 10.4 per nm² at 2.61–2.69 Å, Zn–Sc 3.5 per nm² at 2.77–2.78 Å, Tb–Al 10.4 per nm² at 3.12–3.29 Å, Tb–Sc 3.5 per nm² at 3.37–3.38 Å", "structure": {"cell_A": [[0.0, 9.993, 0.0], [-8.654, -4.996, 0.0], [0.0, 0.0, 35.84]], "symbols": "Sc Al Al Al Sc Al Al Al Sc Al Al Al Sc Al Al Al Sc Al Al Al Sc Al Al Al Sc Al Al Al Sc Al Al Al Sc Al Al Al Sc Al Al Al Sc Al Al Al Sc Al Al Al Sc Al Al Al Sc Al Al Al Sc Al Al Al Tb Zn Tb Zn Tb Zn Tb Zn Tb Zn Tb Zn Tb Zn Tb Zn Tb Zn Tb Zn Tb Zn Tb Zn Tb Zn Tb Zn Tb Zn Tb Zn Tb Zn Tb Zn Tb Zn Tb Zn Tb Zn Tb Zn Tb Zn Tb Zn", "substrate_atoms": 60, "positions_from_the_learned_potential_A": [[-5.77, 3.33, 6.72], [-1.46, 0.85, 6.63], [-2.89, 3.31, 6.63], [-4.31, 0.85, 6.63], [-5.77, 0.0, 9.1], [-4.32, 2.49, 9.03], [-2.89, 0.01, 9.03], [-7.22, 2.49, 9.03], [-2.88, 1.67, 11.41], [-7.21, 4.16, 11.41], [-5.77, 1.67, 11.41], [-4.33, 4.16, 11.41], [-5.77, 3.33, 13.72], [-1.45, 0.84, 13.8], [-2.88, 3.33, 13.78], [-4.31, 0.84, 13.77], [-5.74, 0.02, 16.08], [-4.26, 2.49, 16.13], [-2.87, 0.06, 16.14], [-7.25, 2.44, 16.12], [-0.0, 3.33, 6.72], [-4.35, 5.84, 6.63], [-5.77, -1.69, 6.63], [-7.2, -4.15, 6.63], [-0.0, 0.0, 9.1], [-7.2, -2.5, 9.03], [-5.77, 5.01, 9.03], [-1.46, 2.49, 9.03], [-5.77, 6.66, 11.41], [-1.44, 4.16, 11.41], [-0.0, 1.67, 11.41], [-7.21, -0.83, 11.41], [-0.0, 3.33, 13.76], [-4.34, 5.84, 13.78], [-5.77, -1.68, 13.8], [-7.21, 5.83, 13.77], [-8.65, 4.96, 16.08], [-7.24, -2.5, 16.21], [-5.79, 5.06, 16.13], [-1.43, 2.52, 16.21], [-2.89, -1.66, 6.72], [-7.23, 0.85, 6.63], [-0.0, 8.3, 6.63], [-1.43, 5.84, 6.63], [-2.89, 5.0, 9.1], [-1.43, 7.49, 9.03], [-0.0, 5.01, 9.03], [-4.34, -2.5, 9.03], [0.0, 6.66, 11.41], [-4.33, -0.83, 11.41], [-2.88, 6.66, 11.41], [-1.44, 9.16, 11.41], [-2.88, 8.32, 13.73], [-7.21, 0.83, 13.77], [-8.65, 3.31, 13.77], [-1.43, 5.83, 13.8], [-2.92, 5.01, 16.09], [-1.39, 7.44, 16.15], [-8.63, -0.03, 16.21], [-4.39, -2.52, 16.14], [-0.0, 8.34, 29.21], [-7.21, -4.16, 28.3], [-5.77, 3.34, 27.26], [-8.65, 3.34, 26.23], [-7.21, -4.16, 25.17], [-5.77, 3.34, 24.16], [-0.0, 8.33, 23.13], [-7.21, 5.83, 22.11], [-5.77, 3.33, 21.12], [-0.06, 8.32, 19.98], [-7.18, 5.8, 18.98], [-5.77, 3.35, 18.07], [-0.0, 3.34, 29.21], [-7.21, 0.84, 28.3], [-5.77, -1.66, 27.26], [-8.65, -1.66, 26.23], [-7.21, 0.84, 25.17], [-5.77, -1.66, 24.16], [-0.0, 3.33, 23.13], [-7.21, 0.84, 22.1], [-5.77, -1.67, 21.13], [-0.0, 3.35, 19.97], [-7.19, 0.89, 18.98], [-5.77, -1.7, 18.26], [-4.33, 5.84, 29.21], [-2.88, -1.66, 28.3], [-1.44, 5.84, 27.26], [-4.32, 5.84, 26.23], [-2.89, -1.66, 25.17], [-1.44, 5.84, 24.16], [-4.32, 5.83, 23.13], [-2.88, -1.66, 22.03], [-1.45, 5.84, 21.12], [-4.3, 5.89, 19.95], [-2.88, 8.32, 18.79], [-1.4, 5.83, 18.26], [-4.33, 0.84, 29.21], [-2.88, 3.34, 28.3], [-1.44, 0.84, 27.26], [-4.32, 0.84, 26.23], [-2.89, 3.34, 25.17], [-1.44, 0.84, 24.16], [-4.33, 0.84, 23.13], [-2.88, 3.34, 22.1], [-1.44, 0.83, 21.13], [-4.28, 0.77, 19.99], [-2.94, 3.3, 18.99], [-1.47, 0.85, 18.25]], "relaxed_positions_A": [[-5.77, 3.33, 6.72], [-1.46, 0.85, 6.63], [-2.89, 3.31, 6.63], [-4.31, 0.85, 6.63], [-5.77, 0.0, 9.1], [-4.32, 2.49, 9.03], [-2.89, 0.01, 9.03], [-7.22, 2.49, 9.03], [-2.88, 1.67, 11.41], [-7.21, 4.16, 11.41], [-5.77, 1.67, 11.41], [-4.33, 4.16, 11.41], [-5.77, 3.33, 13.73], [-1.46, 0.84, 13.81], [-2.89, 3.33, 13.78], [-4.32, 0.84, 13.77], [-5.73, 0.02, 16.11], [-4.26, 2.5, 16.1], [-2.86, 0.08, 16.16], [-7.24, 2.44, 16.11], [-0.0, 3.33, 6.72], [-4.35, 5.84, 6.63], [-5.77, -1.69, 6.63], [-7.2, -4.15, 6.63], [-0.0, 0.0, 9.1], [-7.2, -2.5, 9.03], [-5.77, 5.01, 9.03], [-1.46, 2.49, 9.03], [-5.77, 6.66, 11.41], [-1.44, 4.16, 11.41], [0.0, 1.67, 11.41], [-7.21, -0.83, 11.41], [0.0, 3.33, 13.79], [-4.34, 5.84, 13.78], [-5.77, -1.68, 13.8], [-7.22, 5.83, 13.77], [-8.65, 4.94, 16.1], [-7.24, -2.51, 16.22], [-5.81, 5.05, 16.11], [-1.43, 2.53, 16.22], [-2.89, -1.66, 6.72], [-7.23, 0.85, 6.63], [-0.0, 8.3, 6.63], [-1.43, 5.84, 6.63], [-2.89, 5.0, 9.1], [-1.43, 7.49, 9.03], [-0.0, 5.01, 9.03], [-4.34, -2.5, 9.03], [0.0, 6.66, 11.41], [-4.33, -0.83, 11.41], [-2.88, 6.66, 11.41], [-1.44, 9.16, 11.41], [-2.89, 8.32, 13.77], [-7.22, 0.83, 13.78], [-8.66, 3.31, 13.77], [-1.43, 5.84, 13.81], [-2.93, 5.02, 16.11], [-1.39, 7.43, 16.16], [-8.63, -0.03, 16.24], [-4.4, -2.51, 16.16], [0.0, 8.32, 29.2], [-7.2, -4.17, 28.3], [-5.76, 3.32, 27.25], [-8.65, 3.32, 26.23], [-7.21, -4.17, 25.17], [-5.76, 3.32, 24.16], [0.01, 8.32, 23.15], [-7.22, 5.82, 22.17], [-5.76, 3.33, 21.15], [-0.12, 8.31, 20.02], [-7.14, 5.77, 19.01], [-5.76, 3.33, 18.07], [0.0, 3.32, 29.2], [-7.2, 0.82, 28.3], [-5.76, -1.68, 27.25], [-8.65, -1.67, 26.23], [-7.21, 0.82, 25.17], [-5.76, -1.67, 24.16], [0.01, 3.33, 23.16], [-7.19, 0.82, 22.15], [-5.76, -1.69, 21.17], [0.0, 3.33, 19.98], [-7.19, 0.91, 19.01], [-5.8, -1.71, 18.3], [-4.32, 5.82, 29.2], [-2.88, -1.68, 28.3], [-1.43, 5.82, 27.25], [-4.32, 5.82, 26.23], [-2.88, -1.68, 25.17], [-1.44, 5.82, 24.16], [-4.32, 5.82, 23.14], [-2.87, -1.66, 22.0], [-1.43, 5.82, 21.18], [-4.26, 5.93, 19.97], [-2.88, 8.34, 18.76], [-1.41, 5.81, 18.3], [-4.32, 0.83, 29.2], [-2.88, 3.32, 28.3], [-1.43, 0.82, 27.25], [-4.32, 0.82, 26.23], [-2.88, 3.32, 25.17], [-1.44, 0.82, 24.16], [-4.32, 0.83, 23.16], [-2.88, 3.32, 22.16], [-1.44, 0.84, 21.17], [-4.27, 0.72, 20.05], [-2.95, 3.28, 19.02], [-1.42, 0.87, 18.29]], "largest_force_eV_per_A": 0.021}, "run_times": ["structure search with the learned potential PET-MAD and D3 (108 atoms): 126 s on 16 vCPUs (AMD EPYC).", "r²SCAN+rVV10 relaxation of a slab in our DFT code, 5 runs (48 to 108 atoms): 36 to 165 s each on 16 vCPUs (AMD EPYC).", "r²SCAN+rVV10 single point of a slab in our DFT code, 5 runs (48 to 108 atoms): 24 to 236 s each on 16 vCPUs (AMD EPYC, Intel Xeon)."]}